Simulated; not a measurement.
{"formula": "Sr2Hf3O8", "space_group": "C2/m", "property": "point defect", "of": {"defect": "interstitial Sr"}, "method": {"name": "HSE06 supercell at one k-point, with the atoms held where r²SCAN left them after a search in PBEsol, and corrected for its size", "program": "VASP 6.6.1, with our DFT code for the band gap and the permittivities, and pydefect 0.10.1 for the correction"}, "notes": ["Charges from +2 to 0 were calculated, in a supercell of 65 atoms whose images lie 9.9 Å apart. There, at one mean-value k-point, away from Γ, VASP relaxed nine defect structures with PBEsol, and then, with r²SCAN, the best at each charge that the defect held. A relaxation stops, often at its first step in the second functional, once it is predicted to gain under 4 meV more in the first or 8 meV in the second, and that gain is counted. One that runs out of steps may have up to 50 meV left. The size correction (after Kumagai and Oba) uses a static permittivity of 9.4 to 17.6 by axis.", "Only its likeliest places were calculated, so a lower one may have been missed. Only the nearest neighbours are listed, so longer bonds may be left out.", "The remaining notes are on the crystal's structure and ground state.", "The gap in r²SCAN is typically 20 to 30% too narrow, by our tests."], "caution": "Some of these results are doubtful; see the notes after them.", "values": {"host_band_gap_eV": 5.95, "stable_charges": [2, 1, 0], "further_charges_may_be_stable": true, "transition_levels": [{"charges": "+2/+1", "above_valence_band_eV": 5.3, "below_conduction_band_eV": 0.65}, {"charges": "+1/0", "above_valence_band_eV": null, "below_conduction_band_eV": null}]}, "structure": {"cell": {"a": 11.859, "b": 6.515, "c": 5.451, "beta": 110.71}, "sites": [["Sr", "4i", 0.2798, 0, 0.8409], ["Hf", "2a", 0, 0, 0], ["Hf", "4h", 0, 0.2629, 0.5], ["O", "4i", 0.0961, 0, 0.4071], ["O", "4i", 0.3969, 0, 0.5445], ["O", "8j", 0.1027, 0.2169, 0.8912]], "relaxed_in": "r²SCAN", "starting_structure": "a calculated one from the Alexandria database"}, "ground_state": {"method": "r²SCAN", "program": "our DFT code", "energy_above_hull_meV_per_atom": 69, "magnetic_order": "none"}, "notes_on_the_results": {"notes": ["VASP then ran HSE06 on two of the defect's structures and on the perfect cell, with the atoms held. Those are the states that were stable in r²SCAN or might become so, and the hybrid hasn't tested any other charge. The valence-band top is the perfect cell's highest level, moved by r²SCAN's step from its k-point to the true top, and the gap of 6.0 eV is HSE06's by our DFT code. These values leave out spin–orbit coupling, which hardly changes the ground state's gap.", "As the Fermi level rises through the gap, the defect's charge goes from +2 to +1, then 0. (+2/+1) lies 5.30 eV above the valence-band top and 0.65 eV below the conduction-band bottom. (+1/0) isn't settled: at a charge of 0, a further electron may well be held like the one before it, but this method can't show by how much. It isn't known whether the defect can turn negative.", "Counting from the valence-band top, the study from r²SCAN's energies, in the same gap, has (+2/+1) at 4.86 eV; (+1/0) not settled. That study's energy at a charge of +1 isn't plain r²SCAN's, whose self-interaction tends to spread a carrier. The trapped electron's energy is taken from its orbital, as calculated in the same structure without that carrier.", "At a charge of +2, it has 6 O at 2.36 to 2.66 Å, and one Sr atom has moved 1.7 Å away from it. At a charge of +1, with one unpaired electron and 77% of the atoms' spin on two Hf, it has 6 O at 2.35 to 2.64 Å, and one Sr atom has moved 1.7 Å away from it.", "With self-interaction taken out, the study in r²SCAN traps an electron 1.09 eV from the conduction-band bottom, at a charge of +1. Methods can differ by half an eV or more on such a carrier, even on one structure.", "HSE06 often makes so wide a gap too narrow, by a few tenths of an eV or, in the widest, by over 2 eV, so levels may lie further from one edge or both than is given, and one just inside the true gap may be missed."], "on_the_method": {"known_error": "This sort of defect wasn't checked systematically, but donors' levels deeper than 0.1 eV were 0.3 eV from measured ones on average, and anion vacancies' 0.5 eV."}}, "run_times": {"this_property": ["Our DFT code, r²SCAN single point (13 atoms, 48 k-points): 8 s on 4 vCPUs (Intel Xeon 6975P-C).", "Our DFT code, HSE06 single point with band energies (13 atoms, 30 k-points, bands at 5 k-points): 40 s on 16 vCPUs (AMD EPYC).", "Our DFT code, r²SCAN single point with band energies (13 atoms, 135 k-points, bands at 4 k-points): 20 s on 4 vCPUs (Intel Xeon 6975P-C).", "Our DFT code, r²SCAN DFPT Γ-point phonons, permittivity and Born charges with their ground state (13 atoms, 48 k-points, further k-points of its own for the field's response): 5 s on one H100 GPU.", "pydefect, finite-size charge corrections, 18 runs: 2 to 6 s each on 4 vCPUs (AMD EPYC), summing to 56 s.", "Its runs, timed or not, include those on the perfect crystal, and the semilocal search for the defect's structures."]}}